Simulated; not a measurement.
{"formula": "BaRh(PO4)2", "space_group": "C2/m", "property": "magnetic ordering temperature, exchange couplings and magnons", "method": {"name": "r²SCAN linear response, with a classical Monte Carlo", "program": "The DFT code and UppASD 6.0.2"}, "notes": ["These values belong to the calculated collinear order, which may well not be the real one, and another order would have others.", "The spins are turned slightly, with all the electrons free to relax, and the energy is mapped on E = −Σ J e·e over pairs of unit vectors, so a positive J favours parallel spins.", "The Curie–Weiss temperature is much rougher than an ordering temperature, and can have the wrong sign where couplings compete.", "A coupling's neighbours are the number of such pairs that an atom of its first site has, on average.", "An element's sites are numbered as they come in the structure.", "The remaining notes are on the crystal's structure and ground state.", "Without a U, r²SCAN can turn an insulating oxide or halide with moments into a metal.", "r²SCAN can give a metal moments that are too large, or that the real one lacks, and can choose the wrong order."], "caution": "Some of these results are doubtful; see the notes after them.", "structure": {"cell": {"a": 8.052, "b": 5.207, "c": 7.771, "beta": 95.46}, "sites": [["Ba", "2a", 0, 0, 0], ["Rh", "2c", 0, 0, 0.5], ["P", "4i", 0.3729, 0, 0.699], ["O", "4i", 0.2424, 0, 0.5419], ["O", "4i", 0.3135, 0, 0.8779], ["O", "8j", 0.0149, 0.258, 0.3136]], "relaxed_in": "r²SCAN", "starting_structure": "a calculated one from the Alexandria database"}, "values": {"curie_temperature_K": 80, "mean_field_temperature_K": 162, "curie_weiss_temperature_K": 162, "model_keeps_the_order": true, "magnon_bandwidth_meV": 156, "spin_wave_stiffness_meV_Å2": 128, "exchange_stiffness_pJ_per_m": 0.32, "mean_spins_with_what_they_induce_μB": {"Rh": 1.0}, "chief_couplings": [{"pair": "Rh–Rh", "distance_Å": 4.79, "neighbours": 4, "J_meV": 7.9}, {"pair": "Rh–Rh", "distance_Å": 5.21, "neighbours": 2, "J_meV": 8.1}, {"pair": "Rh–Rh", "distance_Å": 8.05, "neighbours": 2, "J_meV": -1.7}, {"pair": "Rh–Rh", "distance_Å": 8.79, "neighbours": 4, "J_meV": -1.5}, {"pair": "Rh–Rh", "distance_Å": 8.79, "neighbours": 4, "J_meV": 0.0}, {"pair": "Rh–Rh", "distance_Å": 10.41, "neighbours": 2, "J_meV": 0.9}]}, "ground_state": {"method": "r²SCAN", "program": "dft", "energy_above_hull_meV_per_atom": 18, "magnetic_order": "ferromagnetic", "kind_of_order_is_decided_in_this_method": false}, "notes_on_the_results": {"notes": ["An oxide or a halide without a gap is often a false metal, whose couplings can be far from the real crystal's.", "In this calculation it is a metal. The moment on O1 (0.11 μB) counts as induced, and not as a spin. Induced moments are by Hirshfeld's partitioning.", "All of one atom's couplings add up to: Rh +41.9 meV. The model fades them out between 12 and 24 Å, and each sum is of the faded ones, though the chief couplings are given whole.", "In the model this order is stable against every small turn, so no spiral, canting or other order lies lower.", "In one direction its order has next to no stiffness, since its layers or chains are hardly coupled or since couplings cancel, and a lone layer or chain of such spins never quite orders. So the Monte Carlo's figure is only an estimate: the temperature at which the order spreads across the finite sample that was simulated, or across one of its layers. Whether and where the real crystal orders would depend on its anisotropy and on quantum fluctuations, which are left out.", "The magnons are from linear spin-wave theory without anisotropy. Their stiffness is the geometric mean of three principal values that run from 13 to 540 meV Å². The higher magnons would be broadened by the electrons' spin flips. The model holds these small moments at a fixed size, so its magnons may be far off.", "The response is on a k-mesh of 605 points, with a smearing of 0.1 eV.", "Moments this small change their size as they turn, which the model leaves out, so the temperatures may be wrong by a factor of two or more.", "A metal's distant couplings converge slowly. In our test on 142 metals of up to 16 atoms, by the force theorem, a k-mesh 1.5 times as fine, with the couplings faded out by 36 Å, changed the mean-field temperature by a median 1%. It changed those stiffnesses and magnon speeds that we would give as values by a median 3%, and one in ten by over 14%, and it reversed the order's stability against small turns in 9 of the metals.", "The remaining notes are on the crystal's structure and ground state.", "The magnetic order is undecided, since the lowest states are too close to rank with confidence.", "The ground state's Fermi level lies about 0.5 eV below a gap of about 1.5 eV, with 1 hole between them for every 12 atoms.", "The ground state leaves out spin–orbit coupling, which is strong on Rh, and can change or remove the moments, and with them the order and any gap."]}, "run_times": {"this_property": ["r²SCAN single point (12 atoms, 96 k-points, spin-polarised, light settings): 13 s on 4 vCPUs (AMD EPYC).", "r²SCAN single point with exchange couplings (12 atoms, 605 k-points, spin-polarised): 5.5 min on 8 vCPUs (Intel Xeon).", "UppASD, classical Heisenberg Monte Carlo temperature scan with the model's ground state and spin waves (1 spin and 180 couplings per cell, supercells of some thousands of spins): 2.6 min on 2 vCPUs (AMD EPYC).", "Together these used 50 vCPU-minutes."]}}